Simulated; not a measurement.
{"material": "amorphous Mg₀.₆Si₀.₄O₁.₂N₀.₁₃ on 4H-SiC", "family": "amorphous insulators on GaN and silicon carbide", "design": {"channel": "4H-SiC", "host": "Mg", "guest": "Si", "share": 0.4, "nitrogen": 0.1}, "what": "band alignment of amorphous Mg₀.₆Si₀.₄O₁.₂N₀.₁₃ on 4H-SiC(0001)", "method": "The line-up is the mean of 10 stacks in r²SCAN, and the insulator's edges are the median of 6 vibrating cells in dielectric-dependent PBE0. All were quenched with the learned potential PET-MAD. The channel's edges are HSE06's, with spin–orbit coupling. The code is our DFT code, but for the channel's lattice and spin–orbit shift and the permittivity, which are VASP's. The interfaces are abrupt, with no interlayer. A stack has a gap if r²SCAN gives it over 0.3 eV at its one k-point. The others are averaged in, and the barriers are unsound if they are the majority. The optical permittivity is from r²SCAN in VASP.", "check_against_measurements": {"summary": "Barriers for holes were compared with 18 photoemission values from three groups, mostly of simple oxides on GaN. A change of insulator within one group's values was 0.63 eV off, against 1.03 eV for predicting no change, but among the metal oxides alone it was hardly better than predicting no change. Barriers for electrons failed the same check (1.6 eV off, no better than no change), and oxynitrides, the interface's own dipole and the other properties are unchecked.", "properties": {"barrier for holes": {"bar": "missed, with an error in a change of 0.63 eV, where 0.5 was allowed and predicting no change gives 1.03", "least_change_taken_as_resolved": "0.65 eV"}}, "failed": {"barrier for electrons": "an error in a change of 1.63 eV, against a bar of 0.50 and 1.60 for predicting no change"}}, "known_limit": "Against 12 measured cases on GaN and SiC, ten of this method's conduction edges were within about 0.8 eV, as often high as low. MgO's was about 3 eV too low, and that of an oxide of Al and Ti 1.5 eV too high. So a change in the barrier for electrons between insulators was no better than predicting none.", "caveats": ["By our own rule, a cell is partly crystallised if its cations' strongest Bragg peak is over half a perfect crystal's. Glassy ones have 0.15 to 0.4 of it, and some lie between.", "The hybrid's gaps of these glasses can miss those of real films by about 2 eV either way. Silica's is 9.9 eV against a measured 8.9 (Afanas'ev and Stesmans, 2000), and MgO's barriers on GaN are 2.3 eV for holes and 0.1 for electrons, against a measured 1.2 and 2.8 (Supardan and colleagues, 2019)."], "why_null": "On GaN, this method put the conduction edge about 3 eV too low for MgO, and 1.5 eV too high for an oxide of Al and Ti, so it gives no barrier for electrons for insulators like those.", "percent_of_stacks_with_a_gap": 80.0, "channel_gap_ev": 3.137, "values": {"electron_barrier_ev": null, "hole_barrier_ev": 1.77, "insulator_gap_ev": 6.473, "density_g_cm3": 2.725, "optical_permittivity": 2.646}, "standard_errors_of_sampling": {"electron_barrier_ev": null, "hole_barrier_ev": 0.256, "insulator_gap_ev": 0.082, "density_g_cm3": 0.035, "optical_permittivity": 0.018}, "partly_crystallised_but_counted_with_the_rest": {"stacks": "0 of 10", "cells_of_the_glass": "0 of 6"}, "definitions": "The barrier for holes is the channel's valence edge less the insulator's, and that for electrons is the insulator's conduction edge less the channel's. By our own rule, the glass's valence edge passes over one filled level for every 20 anions, which in oxides usually puts it 0.2 to 0.7 eV under the highest, and with nitrogen can put it further. Its conduction edge passes over up to as many empty levels that are spread over fewer than ten atoms.", "run_times": ["r²SCAN and HSE06 on the channel's crystal in our DFT code (8 atoms): 8 s on 16 vCPUs (Intel Xeon).", "melt, quench and vibrations of the glass with PET-MAD, 6 runs (128 atoms): 2,172 to 3,231 s each on 4 vCPUs (AMD EPYC).", "r²SCAN relaxation of the glass in our DFT code, 6 runs (128 atoms): 153 to 487 s each on 16 vCPUs (AMD EPYC, Intel Xeon).", "levels of the glass in our DFT code, once with HSE06 and twice with dielectric-dependent PBE0, 6 runs (128 atoms): 272 to 556 s each on 16 vCPUs (AMD EPYC).", "melt and quench of the insulator on the channel with PET-MAD, 10 runs (296 atoms): 1,374 to 2,069 s each on 16 vCPUs (AMD EPYC).", "r²SCAN relaxation of the stack in our DFT code, 10 runs (392 atoms): 215 to 770 s each on 16 vCPUs (AMD EPYC, Intel Xeon)."]}